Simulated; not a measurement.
{"formula": "C15H15NO4", "space_group": "P-1", "property": "spin–orbit splittings at the band edges", "method": {"name": "r²SCAN with spin–orbit coupling", "program": "dft", "known_error": "In our tests on 11 semiconductors with no atom heavier than tellurium, r²SCAN's split-off energies were typically 5% under the measured ones (in Carrier and Wei, arXiv:cond-mat/0403409), while its gaps are usually too narrow, and its spin splittings have had only one test against measurement (Sakano et al., arXiv:1205.3005)."}, "notes": ["The bands, and so the gap, were made self-consistent with spin–orbit coupling, with no atom moved.", "The crystal has an inversion, which with time reversal keeps every level twofold, so no band's spins are split.", "Coordinates of k are in the reciprocal axes of the conventional cell."], "caution": "The crystal's structure or ground state is in some doubt; see the notes after the results.", "values": {"r²SCAN_gap_without_the_coupling_eV": 1.56, "r²SCAN_gap_with_the_coupling_eV": 1.56, "valence_top_at": "near k = (0.5, 0.17, 0)", "conduction_bottom_at": "Γ", "valence_spin_splitting_meV": 0, "valence_spin_splitting_coefficient_α_eV_Å": 0, "conduction_spin_splitting_meV": 0, "conduction_spin_splitting_coefficient_α_eV_Å": 0}, "structure": {"cell": {"a": 4.265, "b": 11.771, "c": 12.747, "alpha": 84.47, "beta": 82.96, "gamma": 86.13}, "sites": [["C", "2i", -0.0297, 0.2753, 0.3645], ["C", "2i", 0.0326, 0.8904, 0.7318], ["C", "2i", 0.009, 0.0602, 0.824], ["C", "2i", 0.1218, 0.7745, 0.7188], ["C", "2i", 0.1118, 0.9475, 0.8174], ["C", "2i", 0.1707, 0.8807, 0.251], ["C", "2i", 0.1525, 0.0508, 0.3448], ["C", "2i", 0.1638, 0.6141, 0.0543], ["C", "2i", 0.1507, 0.2097, 0.4359], ["C", "2i", 0.1916, 0.4225, 0.7909], ["C", "2i", 0.2538, 0.9343, 0.3342], ["C", "2i", 0.3065, 0.8864, 0.8972], ["C", "2i", 0.3379, 0.3747, 0.6923], ["C", "2i", 0.3508, 0.7101, -0.0013], ["C", "2i", 0.4487, 0.5689, 0.3742], ["H", "2i", 0.0946, 0.6355, 0.6249], ["H", "2i", -0.0093, 0.5919, 0.0047], ["H", "2i", 0.0676, 0.1054, 0.8888], ["H", "2i", 0.2486, 0.7922, 0.2437], ["H", "2i", 0.2582, 0.7244, 0.7748], ["H", "2i", 0.225, 0.2475, 0.5026], ["H", "2i", 0.3172, 0.5387, 0.0731], ["H", "2i", 0.2712, 0.2905, 0.6787], ["H", "2i", 0.3629, 0.9456, 0.9528], ["H", "2i", 0.336, 0.6056, 0.4451], ["H", "2i", 0.4885, 0.922, 0.4566], ["H", "2i", 0.381, 0.4856, 0.3579], ["H", "2i", 0.4885, 0.747, 0.0533], ["H", "2i", 0.5317, 0.8516, 0.8585], ["H", "2i", 0.5201, 0.6761, 0.9354], ["O", "2i", -0.0025, 0.3484, 0.8476], ["O", "2i", 0.1394, 0.7938, 0.9544], ["O", "2i", 0.2392, 0.5149, 0.8192], ["O", "2i", 0.4307, 0.8752, 0.4028], ["N", "2i", 0.2409, 0.1013, 0.4271]], "relaxed_in": "r²SCAN+rVV10", "starting_structure": "a measured one from the Crystallography Open Database"}, "ground_state": {"method": "r²SCAN+rVV10", "program": "dft", "energy_above_hull_meV_per_atom": 225, "magnetic_order": "none"}, "notes_on_the_results": {"notes": ["Without the coupling, neither edge is a threefold level that lies clear of the other bands, so no split-off energy is given.", "The remaining notes are on the crystal's structure and ground state.", "Its volume ends 9% smaller than in the measured structure from which it began. The calculation leaves out thermal and zero-point expansion.", "In our tests on crystals of molecules, so narrow a gap in r²SCAN+rVV10 was typically 25 to 40% narrower than HSE06's, which may itself be too narrow."]}, "run_times": {"this_property": ["r²SCAN single point, 2 runs (70 atoms): 5 s (16 k-points) and 29 s (72 k-points) on 16 vCPUs.", "r²SCAN single point with band energies, 2 runs (70 atoms, 16 k-points): 15 s (bands at 29 k-points) and 37 s (bands at 75 k-points) on 16 vCPUs (Intel Xeon).", "r²SCAN+SOC single point with band energies (70 atoms, 16 k-points, with a search for the band edges over many further k-points): 34 s on 16 vCPUs (Intel Xeon).", "Together these used 32 vCPU-minutes."]}}